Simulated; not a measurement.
{"formula": "RbNaPtF6", "space_group": "P312", "property": "orbital make-up of the electronic states", "method": {"name": "r²SCAN, with Löwdin's projections of the states", "program": "our DFT code", "known_error": "In our tests on 61 crystals, our DFT code and VASP agreed within 0.05 eV on a centre and 1 point on a share nine times in ten, but another choice of orbitals often changes a share by 10 to 60% of itself, and typically moves a centre by 0.1 eV, or by 0.3 for an early metal's d and 0.7 for a metal's p."}, "notes": ["Our DFT code projects the states on free atoms' orbitals, made orthogonal by Löwdin's method, and our own script averages over energy, so counts and shares are approximate.", "A shell's centre is the mean energy of the middle 80% of its filled states, over all its element's atoms, and its marks are the means around their 10% and 90% points. Its count includes its share of the bonds, so a formally empty shell has one too.", "What a shell has below the lowest energy that is counted, as in the 2s bands of N, O and F, is left out, so its count can be short.", "Energies are from the valence-band top, and states are counted down to −12 eV, or −17 for Rb 4p. A shell may have gaps between its marks, so its centre is a mean and needn't be a level. Weight in a distant band can pull a mark far out, and the centre too.", "The shares of the highest filled and the lowest empty state are means over any states that are degenerate with them. Those within 0.3 eV can differ, since a flatter band nearby can outweigh that state.", "The rest of the states lies in shells that aren't named, such as most elements' outer s, or in no orbital, as between the atoms. Most metals' empty p shells aren't projected on, so their neighbours' counts and shares take in part of that weight.", "These states are calculated without spin–orbit coupling, which would split Pt 5d and Rb 4p.", "The remaining notes are on the crystal's structure and ground state.", "In our tests on compounds of Rh, Ir, Pd, Pt or Au with oxygen or a halogen, the gap in r²SCAN was typically 30 to 50% narrower than HSE06's, which may itself be too wide.", "With spin–orbit coupling a gap in r²SCAN is usually too narrow, so it needn't be nearer the real one than the gap without."], "values": {"filled_shells": {"Rb 4p": {"electrons_per_atom": 6.0, "centre_eV": -8.03, "lower_mark_eV": -8.1, "upper_mark_eV": -7.5}, "Pt 5d": {"electrons_per_atom": 7.4, "centre_eV": -3.0, "lower_mark_eV": -6.0, "upper_mark_eV": 0.0}, "F 2p": {"electrons_per_atom": 5.6, "centre_eV": -3.21, "lower_mark_eV": -5.5, "upper_mark_eV": -1.5}}, "shares_within_0.3_eV_of_the_valence_band_top_percent": {"Pt 5d": 54, "F 2p": 44, "the rest": 2}, "shares_within_0.3_eV_of_the_conduction_band_bottom_percent": {"Pt 5d": 56, "F 2p": 39, "the rest": 6}, "shares_of_the_highest_filled_state_percent": {"Pt 5d": 53, "F 2p": 46, "the rest": 1}, "shares_of_the_lowest_empty_state_percent": {"Pt 5d": 56, "F 2p": 38, "the rest": 7}}, "structure": {"cell": {"a": 5.686, "c": 5.915}, "sites": [["Rb", "1a", 0, 0, 0], ["Na", "1d", "1/3", "2/3", 0.5], ["Pt", "1f", "2/3", "1/3", 0.5], ["F", "6l", 0.3888, 0.0464, 0.686]], "relaxed_in": "r²SCAN", "starting_structure": "a calculated one from the Alexandria database"}, "ground_state": {"method": "r²SCAN", "program": "our DFT code", "energy_above_hull_meV_per_atom": 26, "magnetic_order": "none"}, "notes_on_the_results": {"notes": ["The highest energy at which Rb 4p holds most of the states is −7.92 eV, and the next band begins 1.75 eV above that."]}, "run_times": {"this_property": ["Our DFT code, r²SCAN single point with density of states (9 atoms, 5×5×5 k-mesh, 1,210-point k-mesh for the density of states): 10 s on 16 vCPUs (AMD EPYC)."]}}